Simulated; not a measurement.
{"formula": "Zr2Ir2Ga", "space_group": "C2/c", "property": "Mössbauer parameters", "of": {"nucleus": "193Ir"}, "method": {"name": "r²SCAN", "program": "dft", "known_error": "These runs use's own PAW data, which differ from the ground state's."}, "notes": ["Spin–orbit coupling is left out, which can move the gradients at and beside Ir. In our tests it moved some heavy elements' by next to nothing, and Bi's in Bi₂Se₃ by over half.", "Where the asymmetry is near 1, the signs and Vzz's axis say little."], "structure": {"cell": {"a": 9.549, "b": 5.549, "c": 6.982, "beta": 106.79}, "sites": [["Zr", "8f", 0.1571, 0.1299, 0.1549], ["Ir", "8f", 0.1307, 0.3857, 0.4901], ["Ga", "4e", 0, 0.7148, 0.25]], "relaxed_in": "r²SCAN", "starting_structure": "a calculated one from the Alexandria database"}, "values": {"sites": {"Ir": {"isomer_shift_mm_per_s": 1.3, "quadrupole_splitting_mm_per_s": 5.65, "Vzz_1e21_V_per_m2": 32.7, "asymmetry": 0.88, "Vzz_axis": "at 60° to its shortest bond (to Ga)"}}}, "ground_state": {"method": "r²SCAN", "program": "dft", "energy_above_hull_meV_per_atom": 89, "magnetic_order": "none"}, "notes_on_the_results": {"notes": ["The parameters are for atoms at rest. Velocities are for the γ ray of 73 keV. The splitting has the sign of eQVzz, for the ground level's tabulated quadrupole moment Q of +751 mb (Stone, IAEA, INDC(NDS)-0833, 2021).", "By Löwdin's projections in the DFT code, Ir's d orbitals hold 8.03 electrons, and dxy + dx²−y² − (dxz + dyz)/2 − dz² is −0.09, with z along the axis of Vzz. These counts move charge from anions to cations, so they compare only between sites with like neighbours, and to about 0.03 electron. A positive imbalance makes Vzz more positive, but uneven p orbitals, which aren't counted, often outweigh it.", "The isomer shift is against Ir metal, from the density at the nucleus by a straight line that is fitted to the measured shifts of 7 sites. So few sites make the known error itself unsure, and five of them are complex ions, which we calculated in salts of our own choice."]}, "run_times": {"this_property": ["r²SCAN single point with electric field gradients (10 atoms, 2,250 k-points): 1.9 min on 16 vCPUs (Intel Xeon).", "r²SCAN single point with electric field gradients on a coarser k-mesh as a check (10 atoms, 1,152 k-points): 1.9 min on 4 vCPUs (Intel Xeon).", "r²SCAN single point (10 atoms, 567 k-points): 25 s on 16 vCPUs (Intel Xeon).", "Together these used 45 vCPU-minutes."]}}